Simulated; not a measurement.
{"formula": "SrCaO2", "space_group": "I4_1/amd", "property": "band gap", "method": {"name": "HSE06, without phonons or spin–orbit coupling, but for the values that name the coupling", "program": "dft", "known_error": "In our tests on four oxides of alkali or alkaline-earth metals to which it gave over 4 eV, HSE06 was 1.0 to 1.7 eV narrower than the measured band gap."}, "notes": ["In hindsight, the tests on four oxides probably overstate HSE06's error by about a fifth, since for Li₂O and CaO they set its indirect gap against a measured one that is probably direct. With its direct gaps for those two, HSE06 is about 0.8 to 1.35 eV too narrow."], "caution": "The crystal's structure or ground state is in some doubt; see the notes after the results.", "structure": {"origin_choice": 2, "cell": {"a": 5, "c": 9.926}, "sites": [["Sr", "4a", 0, 0.75, 0.125], ["Ca", "4b", 0, 0.25, 0.375], ["O", "8e", 0, 0.25, 0.1351]], "relaxed_in": "r²SCAN", "starting_structure": "a calculated one from the Alexandria database"}, "values": {"band_gap_eV": 5.02, "gap_type": "direct", "valence_top_at": "Γ", "conduction_bottom_at": "Γ", "least_direct_gap_eV": 5.02, "band_gap_with_spin_orbit_eV": 5.0}, "ground_state": {"method": "r²SCAN", "program": "dft", "energy_above_hull_meV_per_atom": 35, "band_gap_eV": 3.96, "magnetic_order": "none"}, "notes_on_the_results": {"notes": ["The gap with spin–orbit coupling is HSE06's, less the 0.02 eV that the coupling takes from the gap in r²SCAN on this structure.", "The remaining notes are on the crystal's structure and ground state.", "Another structure of this formula, one from Alexandria in space group R-3m, lies 6 meV per atom below the crystal."]}, "run_times": {"this_property": ["HSE06 single point with band energies (8 atoms, 75 k-points, bands at 2 k-points): 12 s on 16 vCPUs (AMD EPYC).", "r²SCAN+SOC single point with band energies (8 atoms, 75 k-points, with a search for the band edges over many further k-points): 9 s on 16 vCPUs (AMD EPYC).", "Together these used 5.6 vCPU-minutes.", "Of these, the runs added for a study of the band edges with spin–orbit coupling (methods run: r²SCAN+SOC) used 2.4 vCPU-minutes.", "A calculation may also rest on runs that weren't added for it."]}}